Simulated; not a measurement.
{"formula": "CuScGeTe3", "space_group": "Cmcm", "property": "band gap", "method": {"name": "HSE06, without phonons or spin–orbit coupling, but for the values that name the coupling", "program": "dft", "known_error": "In our tests HSE06 closed several narrow gaps, of up to 0.3 eV, and an optical one of 0.75 eV. A zero can also be false where the real crystal has a lower symmetry."}, "notes": ["The calculation keeps the crystal's symmetry, so it could miss a gap that needs orbitals or charges to order, or atoms to pair.", "The remaining notes are on the crystal's structure and ground state.", "r²SCAN+rVV10 puts Cu's and Ag's filled d levels too high, so such a compound's gap is typically 0.6 to 1.1 eV too narrow, and can close."], "caution": "The crystal's structure or ground state is in some doubt; see the notes after the results.", "structure": {"cell": {"a": 4.006, "b": 14.348, "c": 10.88}, "sites": [["Cu", "4c", 0, 0.4614, 0.25], ["Sc", "4a", 0, 0, 0], ["Ge", "4c", 0, 0.8247, 0.25], ["Te", "4c", 0, 0.0786, 0.25], ["Te", "8f", 0, 0.357, 0.0524]], "relaxed_in": "r²SCAN+rVV10", "starting_structure": "a calculated one from the Open Quantum Materials Database"}, "values": {"band_gap_eV": 0.0, "band_gap_with_spin_orbit_eV": 0.0}, "ground_state": {"method": "r²SCAN+rVV10", "program": "dft", "energy_above_hull_meV_per_atom": 118, "band_gap_eV": 0.0, "band_gap_with_spin_orbit_eV": 0.0, "magnetic_order": "none"}, "notes_on_the_results": {"notes": ["The valence and conduction bands overlap, by at least 0.27 eV.", "When HSE06 is made self-consistent with spin–orbit coupling, any gap is still under 0.05 eV.", "The remaining notes are on the crystal's structure and ground state.", "The crystal's relaxation moved far from the starting structure."]}, "run_times": {"this_property": ["HSE06 single point with band energies (12 atoms, 81 k-points, bands at 8 k-points): 59 s on 16 vCPUs (AMD EPYC).", "HSE06 single point (12 atoms, 81 k-points): 36 s on 16 vCPUs (AMD EPYC).", "HSE06+SOC single point with band energies (12 atoms, 81 k-points, bands at 2 k-points): 7.9 min on 16 vCPUs (AMD EPYC).", "Together these used 2.5 vCPU-hours."]}}